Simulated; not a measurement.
{"formula": "Sr2CaPt4Sn3", "space_group": "P-4m2", "property": "electric field gradients and quadrupole couplings", "method": {"name": "r²SCAN", "program": "dft", "known_error": "These runs use's own PAW data, which differ from the ground state's."}, "notes": ["The gradients are for atoms at rest. Vzz is the tensor's principal value of largest size. A coupling is the size of eQVzz/h, for the isotope's tabulated quadrupole moment Q (Stone, IAEA, INDC(NDS)-0833, 2021). A site's number counts its element's sites in the structure's order.", "Spin–orbit coupling is left out, which can move the gradients at and beside Pt and Sn. In our tests it moved some heavy elements' by next to nothing, and Bi's in Bi₂Se₃ by over half."], "caution": "Some of these results are doubtful; see the notes after them.", "structure": {"cell": {"a": 4.643, "c": 11.085}, "sites": [["Sr", "2g", 0, 0.5, 0.2687], ["Ca", "1a", 0, 0, 0], ["Pt", "1c", 0.5, 0.5, 0.5], ["Pt", "1d", 0, 0, 0.5], ["Pt", "2g", 0, 0.5, 0.8575], ["Sn", "1b", 0.5, 0.5, 0], ["Sn", "2g", 0, 0.5, 0.6205]], "relaxed_in": "r²SCAN", "starting_structure": "a calculated one from the Alexandria database"}, "values": {"sites": {"Sr": {"Vzz_1e21_V_per_m2": 1.81, "asymmetry": 0.67, "isotope": "87Sr", "quadrupole_coupling_size_MHz": 13.4, "highest_NQR_line_MHz": 2.15}, "Ca": {"Vzz_1e21_V_per_m2": 2.88, "asymmetry": 0.0, "isotope": "43Ca", "quadrupole_coupling_size_MHz": 2.84, "highest_NQR_line_MHz": 0.609}, "Pt1": {"Vzz_1e21_V_per_m2": 9.27, "asymmetry": 0.0, "Vzz_axis": "along c"}, "Pt2": {"Vzz_1e21_V_per_m2": 3.71, "asymmetry": 0.0, "Vzz_axis": "along c"}, "Pt3": {"Vzz_1e21_V_per_m2": 36.9, "asymmetry": 0.11, "Vzz_axis": "at right angles to c"}, "Sn1": {"Vzz_1e21_V_per_m2": 2.75, "asymmetry": 0.0}, "Sn2": {"Vzz_1e21_V_per_m2": -3.67, "asymmetry": 0.01}}}, "ground_state": {"method": "r²SCAN", "program": "dft", "energy_above_hull_meV_per_atom": 57, "magnetic_order": "none"}, "notes_on_the_results": {"notes": ["By Löwdin's projections in the DFT code, Pt1's d orbitals hold 9.13 electrons, and dxy + dx²−y² − (dxz + dyz)/2 − dz² is −0.04, with z along the axis of Vzz; Pt2's d orbitals hold 9.13 electrons, and dxy + dx²−y² − (dxz + dyz)/2 − dz² is −0.01, with z along the axis of Vzz; Pt3's d orbitals hold 9.16 electrons, and dxy + dx²−y² − (dxz + dyz)/2 − dz² is −0.08, with z along the axis of Vzz. These counts move charge from anions to cations, so they compare only between sites with like neighbours, and to about 0.03 electron. A positive imbalance makes Vzz more positive, but uneven p orbitals, which aren't counted, often outweigh it.", "The gradient at Pt1, Pt2 and Pt3 is what is left of large parts that cancel.", "At Sr, Ca, Sn1 and Sn2, a coarser mesh of k-points may change the gradient by up to a quarter, or by 0.04 × 10²¹ V/m² where it is small.", "We haven't compared a gradient at Pt1, Pt2 and Pt3 with measurement, so the known error doesn't cover it."]}, "run_times": {"this_property": ["r²SCAN single point with electric field gradients (10 atoms, 1,620 k-points): 2.4 min on 4 vCPUs (Intel Xeon).", "r²SCAN single point with electric field gradients on a coarser k-mesh as a check (10 atoms, 768 k-points): 2.1 min on 4 vCPUs (Intel Xeon).", "r²SCAN single point (10 atoms, 384 k-points): 39 s on 4 vCPUs (AMD EPYC).", "Together these used 21 vCPU-minutes."]}}